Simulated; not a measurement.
{"formula": "RbLiTlF5", "space_group": "C2/c", "property": "effective masses", "method": {"name": "r²SCAN without spin–orbit coupling or phonons, as the bare bands' conductivity masses, averaged over each edge's carriers at 300 K", "program": "The DFT code and BoltzTraP2 26.3.1", "known_error": "We have no test on bands as narrow as its holes', whose masses depend strongly on the functional, and whose real carriers often hop as small polarons, while in our tests the electrons' masses of 12 semiconductors were 8% off HSE06's."}, "notes": ["A carrier's mass is the harmonic mean over directions.", "The distance to the next band is the least at one k-point, among the states within 0.1 eV of the edge.", "Spin–orbit coupling on its heavy atoms can change the masses markedly.", "Values are capped at 50 mₑ. A heavier mass is only rough, and the interpolation's noise can make it far too light.", "The remaining notes are on the crystal's structure and ground state.", "The gap of a halide in r²SCAN is typically 25 to 35% too narrow, by our tests."], "structure": {"cell": {"a": 7.385, "b": 10.025, "c": 8.223, "beta": 114}, "sites": [["Rb", "4e", 0, 0.3409, 0.25], ["Li", "4e", 0, 0.6927, 0.25], ["Tl", "4a", 0, 0, 0], ["F", "4e", 0, 0.0731, 0.25], ["F", "8f", 0.0902, 0.1978, 0.6093], ["F", "8f", 0.199, 0.4276, 0.9029]], "relaxed_in": "r²SCAN", "starting_structure": "a calculated one from the Alexandria database"}, "values": {"electron_mass_mₑ": 0.93, "electron_masses_by_direction_mₑ": {"at 5° from c": 0.76, "at 5° from the normal to the bc plane": 1.0, "along b": 1.1}, "electron_density_of_states_mass_mₑ": 0.91, "effective_density_of_conduction_states_at_300_K_per_cm3": 2.2e+19, "conduction_bottom_at": "Γ", "distance_to_the_next_conduction_band_eV": 1.56, "hole_mass_mₑ": 10, "hole_masses_by_direction_mₑ": {"at 5° from the normal to the bc plane": 4.9, "along b": 15, "at 5° from c": "over 50"}, "hole_density_of_states_mass_mₑ": 13, "effective_density_of_valence_states_at_300_K_per_cm3": 1.2e+21, "valence_top_at": "Γ", "distance_to_the_next_valence_band_eV": 0.0}, "ground_state": {"method": "r²SCAN", "program": "dft", "energy_above_hull_meV_per_atom": 36, "magnetic_order": "none"}, "notes_on_the_results": {"notes": ["Holes, whose edge lies at Γ: 4.87 mₑ at 5° from the normal to the bc plane, 14.6 along b and 65 at 5° from c, with a harmonic mean of 10.4. Their density-of-states mass, with all bands and valleys, is 13.2 mₑ. At the edge's own wavevector, the next band lies 0.11 eV lower. Among the states within 0.1 eV of the edge, that vertical distance falls to zero."]}, "run_times": {"this_property": ["r²SCAN single point with band energies, 5 runs (16 atoms, 36 k-points): from 8 s (bands at 287 k-points) to 20 s (bands at 169 k-points) on 16 vCPUs, summing to 64 s.", "BoltzTraP2, band interpolation and Boltzmann transport (16 atoms, 7 bands, 487 irreducible k-points): 6 s on 4 vCPUs (AMD EPYC).", "Together these used 17 vCPU-minutes."]}}